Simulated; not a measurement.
{"formula": "C12H8O2N4", "space_group": "C2/m", "property": "spin–orbit splittings at the band edges", "method": {"name": "r²SCAN with spin–orbit coupling", "program": "dft", "known_error": "In our tests on 11 semiconductors with no atom heavier than tellurium, r²SCAN's split-off energies were typically 5% under the measured ones (in Carrier and Wei, arXiv:cond-mat/0403409), while its gaps are usually too narrow, and its spin splittings have had only one test against measurement (Sakano et al., arXiv:1205.3005)."}, "notes": ["The bands, and so the gap, were made self-consistent with spin–orbit coupling, with no atom moved.", "The crystal has an inversion, which with time reversal keeps every level twofold, so no band's spins are split.", "Coordinates of k are in the reciprocal axes of the conventional cell."], "caution": "The crystal's structure or ground state is in some doubt; see the notes after the results.", "values": {"r²SCAN_gap_without_the_coupling_eV": 1.3, "r²SCAN_gap_with_the_coupling_eV": 1.3, "valence_top_at": "zone-boundary point k = (1, 0, 0)", "conduction_bottom_at": "zone-boundary point k = (0, 0, 0.5)", "valence_spin_splitting_meV": 0, "valence_spin_splitting_coefficient_α_eV_Å": 0, "conduction_spin_splitting_meV": 0, "conduction_spin_splitting_coefficient_α_eV_Å": 0}, "structure": {"cell": {"a": 7.933, "b": 6.091, "c": 10.119, "beta": 99.57}, "sites": [["C", "4i", 0.0739, 0, 0.2942], ["C", "4i", 0.2115, 0, 0.4025], ["C", "4i", 0.3188, 0, 0.9754], ["C", "4i", 0.3551, 0, 0.3442], ["C", "4i", 0.3969, 0, 0.1046], ["C", "4i", 0.4116, 0, 0.8636], ["H", "4i", 0.062, 0, 0.704], ["H", "4i", 0.1805, 0, 0.9507], ["H", "4i", 0.2071, 0, 0.5085], ["H", "4i", 0.4892, 0, 0.3839], ["O", "4i", 0.334, 0, 0.748], ["N", "4i", 0.1266, 0, 0.177], ["N", "4i", 0.3013, 0, 0.2079]], "relaxed_in": "r²SCAN+rVV10", "starting_structure": "a measured one from the Crystallography Open Database"}, "ground_state": {"method": "r²SCAN+rVV10", "program": "dft", "energy_above_hull_meV_per_atom": 347, "magnetic_order": "none"}, "notes_on_the_results": {"notes": ["Without the coupling, neither edge is a threefold level that lies clear of the other bands, so no split-off energy is given.", "The remaining notes are on the crystal's structure and ground state.", "Its volume ends 6% smaller than in the measured structure from which it began. The calculation leaves out thermal and zero-point expansion.", "In our tests on crystals of molecules, so narrow a gap in r²SCAN+rVV10 was typically 25 to 40% narrower than HSE06's, which may itself be too narrow."]}, "run_times": {"this_property": ["r²SCAN single point (26 atoms, 42 k-points): 7 s on 4 vCPUs (AMD EPYC).", "r²SCAN single point (26 atoms, 192 k-points): 8 s on 16 vCPUs (AMD EPYC).", "r²SCAN single point with band energies, 2 runs (26 atoms, 42 k-points): 7 s (bands at 105 k-points) and 8 s (bands at 44 k-points) on 16 vCPUs (AMD EPYC).", "r²SCAN single point with band energies (26 atoms, 42 k-points, bands at 9 k-points): 8 s on 4 vCPUs (AMD EPYC).", "r²SCAN+SOC single point with band energies (26 atoms, 42 k-points, with a search for the band edges over many further k-points): 13 s on 16 vCPUs (AMD EPYC).", "Together these used 11 vCPU-minutes."]}}